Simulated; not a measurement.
{"formula": "TiNb3Sn2B2", "space_group": "P3m1", "property": "Mössbauer parameters", "of": {"nucleus": "119Sn"}, "method": {"name": "r²SCAN", "program": "our DFT code", "known_error": "In our tests its isomer shifts missed 27 measured ones by 0.12 mm/s on average, and its splittings were typically a quarter off, and too large for tin(II)."}, "notes": ["The parameters are for atoms at rest. Velocities are for the γ ray of 23.87 keV. The splitting has the sign of eQVzz, for the excited level's tabulated quadrupole moment Q of −132 mb (Stone, IAEA, INDC(NDS)-0833, 2021). A site's number counts its element's sites in the structure's order.", "The isomer shift is against CaSnO₃ or SnO₂, from the density at the nucleus by a straight line that is fitted to the measured shifts of 27 sites. How well it ranks similar crystals hasn't been tested.", "Spin–orbit coupling is left out, which can move the gradients at and beside Sn. In our tests it moved some heavy elements' by next to nothing, and Bi's in Bi₂Se₃ by over half."], "values": {"sites": {"Sn1": {"isomer_shift_mm_per_s": 1.95, "quadrupole_splitting_mm_per_s": 2.28, "Vzz_1e21_V_per_m2": -27.6, "asymmetry": 0, "Vzz_axis": "along c"}, "Sn2": {"isomer_shift_mm_per_s": 2.02, "quadrupole_splitting_mm_per_s": 2.4, "Vzz_1e21_V_per_m2": -28.9, "asymmetry": 0, "Vzz_axis": "along c"}}, "mean_isomer_shift_mm_per_s": 1.98}, "structure": {"cell": {"a": 3.274, "c": 14.012}, "sites": [["Ti", "1a", 0, 0, 0], ["Nb", "1a", 0, 0, 0.3259], ["Nb", "1b", "1/3", "2/3", 0.5024], ["Nb", "1b", "1/3", "2/3", 0.8293], ["Sn", "1a", 0, 0, 0.6655], ["Sn", "1b", "1/3", "2/3", 0.1621], ["B", "1c", "2/3", "1/3", 0.414], ["B", "1c", "2/3", "1/3", 0.9171]], "relaxed_in": "r²SCAN", "starting_structure": "a calculated one from the Open Quantum Materials Database"}, "ground_state": {"method": "r²SCAN", "program": "our DFT code", "energy_above_hull_meV_per_atom": 49, "magnetic_order": "none"}, "repeats": [{"of": "a Mössbauer calculation", "report": ["Mössbauer parameters of ¹¹⁹Sn, by VASP in r²SCAN, for the crystal at rest and without moments. Every atom is held where it was in our DFT code's calculation of the quadrupole splitting.", "Sn1: quadrupole splitting +2.24 mm/s, from Vzz = −27.0 along c and η = 0.", "Sn2: quadrupole splitting +2.36 mm/s, from Vzz = −28.4 along c and η = 0.", "Vzz is in 10²¹ V/m², and the splitting is for Q = −132 mb.", "Spin–orbit coupling is left out, which can move the gradients at and beside Sn.", "By ABINIT in r²SCAN, with every atom held where it was in our DFT code's calculation, the isomer shift of ¹¹⁹Sn is +1.96 mm/s at Sn1 and +2.03 mm/s at Sn2, with a mean of +2.00. ABINIT freezes the core electrons, so it has a straight-line calibration of its own, which misses 27 measured sites by 0.12 mm/s on average.", "ABINIT's shift is for our DFT code's structure, and comes from a line of its own, fitted to nearly the same measured crystals. The number of sites follows from the structure, which the repeat holds, so it isn't checked."]}], "notes_on_the_results": {"notes": ["By Löwdin's projections, Sn1's valence shell holds 1.36 s and 2.74 p electrons, of which the p orbital along the axis of Vzz holds 1.13 electrons, and the two across it 0.81 each on average; Sn2's valence shell holds 1.42 s and 2.82 p electrons, of which the p orbital along the axis of Vzz holds 1.18 electrons, and the two across it 0.82 each on average. These counts move charge from anions to cations, so they compare only between sites with like neighbours, and to about 0.03 electron. In our tests such counts followed large changes of a gradient, but not always those of about 10%. In a few test crystals an s electron was worth about +3.6 mm/s of shift, and a p electron −0.4."]}, "run_times": {"this_property": ["Our DFT code, r²SCAN single point with electric field gradients, 2 runs (8 atoms): 11 s (1,805 k-points) and 24 s (3,528 k-points) on 16 vCPUs (AMD EPYC).", "Our DFT code, r²SCAN single point (8 atoms, 900 k-points): 34 s on 4 vCPUs (AMD EPYC).", "Together these used 12 vCPU-minutes."]}}